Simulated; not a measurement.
{"formula": "Ti12In3Sb", "space_group": "Pmmm", "property": "magnetic moments under pressure", "method": {"name": "r²SCAN, from cells of slightly less and more volume with the shape and atoms relaxed, at 0 K", "program": "dft", "known_error": "In our tests of r²SCAN on three strongly magnetic metals, the net moment's fall with pressure was within 12% of the measured one in two of them, but three times too small in YFe₂, and in 29 crystals whose d ln m/d ln V was 1 or more, another meta-GGA found no magnetic order in half, and typically differed by a factor of two in the rest."}, "notes": ["The values leave out spin–orbit coupling.", "The remaining notes are on the crystal's structure and ground state.", "r²SCAN can give a metal moments that are too large, or that the real one lacks, and can choose the wrong order."], "caution": "Some of these results are doubtful; see the notes after them.", "values": {"log_moment_slope_with_log_volume": 2.99, "hydrostatic_bulk_modulus_GPa": 107}, "structure": {"cell": {"a": 5.246, "b": 5.244, "c": 10.494}, "sites": [["Ti", "2m", 0, 0.2521, 0], ["Ti", "2n", 0, 0.2513, 0.5], ["Ti", "2s", 0.5, 0, 0.1237], ["Ti", "2s", 0.5, 0, 0.3713], ["Ti", "4x", 0.2481, 0.5, 0.2516], ["In", "1f", 0.5, 0.5, 0], ["In", "2q", 0, 0, 0.2498], ["Sb", "1h", 0.5, 0.5, 0.5]], "relaxed_in": "r²SCAN", "starting_structure": "a calculated one from the Alexandria database"}, "ground_state": {"method": "r²SCAN", "program": "dft", "energy_above_hull_meV_per_atom": 13, "magnetic_order": "antiferromagnetic", "kind_of_order_is_decided_in_this_method": false}, "notes_on_the_results": {"notes": ["With 2% less and more volume (steps of 0.02 in ln V), and the shape and atoms relaxed, in the same magnetic order, the pressure changes by +2.23 and −2.06 GPa, which is a bulk modulus of 107 GPa. Each 1% of volume changes a by 0.32%, b by 0.34% and c by 0.34%.", "The integral of the spin density's size, which is 0.61 μB per atom, changes by −6.27% when squeezed and by +5.69% when stretched, so d ln m/d ln V is 2.99.", "Its elastic constants didn't settle whether the structure is mechanically stable, and these results are for it with its symmetry kept.", "The remaining notes are on the crystal's structure and ground state.", "The magnetic order is undecided, since the lowest states are too close to rank with confidence.", "In its magnetic order, a distortion shifts atoms by up to 0.02 Å, which is averaged out in the structure that is given."]}, "run_times": {"this_property": ["r²SCAN relaxation in a fixed cell, 6 runs (32 atoms, 150 k-points, spin-polarised): from 2.6 min (1 step) to 12 min (3 steps) on 16 vCPUs (Intel Xeon), summing to 44 min."]}}